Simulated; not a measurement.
{"formula": "Ca4Ag3Si", "space_group": "R-3m", "property": "relaxed structure and formation energy", "method": {"name": "r²SCAN", "program": "dft", "known_error": "On alloys and other crystals with few anions or none in our tests, it missed measured formation enthalpies by 0.05 eV per atom and volumes by 1.5% on average. Its competing phases and elements may have used any of our builds. Put on one zero, their energies agreed within 0.13 meV per atom in nine of ten, but about one magnetic run in fifty ended in another state."}, "notes": ["A learned potential took the relaxation's first steps, and DFT finished it. No distortion of lower symmetry was looked for, except any that an order of spins or orbitals brings, so the crystal may be unstable against one.", "The hull is built from a list of measured and predicted phases of these elements, in the same method. Most of those were relaxed by a learned potential and then loosely by DFT, which in a few left the potential's cell as it was.", "In our tests the cohesive energies of 22 transition metals missed by 0.4 eV per atom on average, and a compound carries its elements' errors in proportion.", "The states at the Fermi level are averaged over about 0.1 eV.", "A label such as Ca1 counts that element's sites, in the structure's order.", "The formation energy is relative to fcc Ca, fcc Ag and diamond Si.", "Our list of phases has no other structure of this formula, so none was compared."], "structure": {"cell": {"a": 5.145, "c": 25.596}, "sites": [["Ca", "6c", 0, 0, 0.1282], ["Ca", "6c", 0, 0, 0.3783], ["Ag", "3a", 0, 0, 0], ["Ag", "6c", 0, 0, 0.2555], ["Si", "3b", 0, 0, 0.5]], "relaxed_in": "r²SCAN", "before_relaxation": {"source": "a calculated one from the Alexandria database", "space_group": "R-3m", "cell": {"a": 5.177, "c": 25.634}, "sites": [["Ca", "6c", 0, 0, 0.1283], ["Ca", "6c", 0, 0, 0.3786], ["Ag", "3a", 0, 0, 0], ["Ag", "6c", 0, 0, 0.2541], ["Si", "3b", 0, 0, 0.5]]}}, "values": {"formation_energy_eV_per_atom": -0.347, "energy_above_hull_meV_per_atom": 39, "cohesive_energy_eV_per_atom": 3.05, "band_gap_eV": 0.0, "states_at_fermi_level_per_eV_per_atom": 0.44, "unenhanced_sommerfeld_coefficient_mJ_per_K2_per_mol_of_atoms": 1.04, "density_g_per_cm3": 4.35, "volume_Å3_per_atom": 24.45, "magnetic_order": "none", "dimensions_of_bonding": 3, "is_polar": false, "nearest_neighbours_Å": {"Ca–Ag": 3.09, "Ca–Si": 3.12}, "neighbours": {"Ca1": "3 Si at 3.13 Å, 5 Ag (3 at 3.24, 1 at 3.26 and 1 at 3.28 Å) and 6 Ca (3 at 3.57 and 3 at 3.66 Å)", "Ca2": "7 Ag (3 at 3.09, 1 at 3.14 and 3 at 3.19 Å), 1 Si at 3.12 Å and 6 Ca (3 at 3.66 and 3 at 3.76 Å)", "Ag1": "8 Ca (6 at 3.19 and 2 at 3.28 Å) and 6 Ag at 3.58 Å", "Ag2": "8 Ca at 3.09 to 3.26 Å and 3 Ag at 3.58 Å", "Si": "8 Ca (2 at 3.12 and 6 at 3.13 Å) [cube]"}, "shortest_distances_of_other_pairs_Å": {"Ag–Si": 3.74}, "lowest_mixture_of_other_formulas": [{"formula": "CaAg2", "space_group": "Imma", "share_of_atoms": 0.375, "formation_energy_eV_per_atom": -0.28, "structure_is_from": "the Materials Project"}, {"formula": "Ca2Si", "space_group": "Pnma", "share_of_atoms": 0.375, "formation_energy_eV_per_atom": -0.544, "structure_is_from": "the Materials Project"}, {"formula": "CaAg", "space_group": "Cmcm", "share_of_atoms": 0.25, "formation_energy_eV_per_atom": -0.306, "structure_is_from": "the Materials Project"}], "energy_above_that_mixture_meV_per_atom": 39}, "notes_on_the_results": {"notes": ["No lower state came from starting with parallel or opposed spins."]}, "run_times": {"relaxation_and_ground_state": ["The learned potential PET-MAD, first guess at the structure, which DFT may not use (8 atoms): 13 s on 4 vCPUs (AMD EPYC).", "r²SCAN single point, 8 runs (8 atoms): from 7 s (49 k-points, spin-polarised) to 16 s (196 k-points, spin-polarised, light settings) on 4 vCPUs (AMD EPYC), summing to 90 s.", "r²SCAN single point, 4 runs (16 atoms, spin-polarised, light settings): from 6 s (98 k-points) to 10 s (100 k-points) on 16 vCPUs (AMD EPYC), summing to 33 s.", "r²SCAN relaxation (8 atoms, 242 k-points, 5 steps): 8 s on 16 vCPUs (AMD EPYC).", "r²SCAN single point with band energies (8 atoms, 256 k-points, bands at 150 k-points): 11 s on 16 vCPUs (AMD EPYC).", "Together these used 21 vCPU-minutes."]}}